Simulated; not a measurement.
{"formula": "Ga3PSe3", "space_group": "Pmn2_1", "property": "band gap", "method": {"name": "HSE06, without phonons or spin–orbit coupling, but for the values that name the coupling", "program": "dft", "known_error": "In our tests on 150 semiconductors to which it gave 1 to 4 eV, HSE06 missed the measured gap by 0.3 eV on average, and was up to about 1 eV too narrow in ionic ones."}, "values": {"band_gap_eV": 1.66, "gap_type": "direct", "valence_top_at": "Γ", "conduction_bottom_at": "Γ", "least_direct_gap_eV": 1.66, "band_gap_with_spin_orbit_eV": 1.66}, "structure": {"cell": {"a": 3.86, "b": 15.504, "c": 5.553}, "sites": [["Ga", "2a", 0, 0.0587, 0], ["Ga", "2a", 0, 0.5683, 0.0077], ["Ga", "2a", 0, 0.8108, 0.0114], ["P", "2a", 0, 0.9368, 0.2537], ["Se", "2a", 0, 0.1916, 0.2349], ["Se", "2a", 0, 0.4329, 0.2329], ["Se", "2a", 0, 0.6889, 0.2604]], "relaxed_in": "r²SCAN", "starting_structure": "a calculated one, made by putting other elements into a structure from the Materials Project or the Crystallography Open Database and relaxing it with the learned potential PET-OMat"}, "ground_state": {"method": "r²SCAN", "program": "dft", "energy_above_hull_meV_per_atom": 6, "band_gap_eV": 1.16, "magnetic_order": "none"}, "notes_on_the_results": {"notes": ["Spin–orbit coupling doesn't change the gap in r²SCAN on this structure, and so is taken not to change HSE06's."]}, "run_times": {"this_property": ["HSE06 single point with band energies (14 atoms, 64 k-points, bands at 3 k-points): 64 s on 16 vCPUs (AMD EPYC).", "r²SCAN+SOC single point with band energies (14 atoms, 24 k-points, with a search for the band edges over many further k-points): 65 s on 16 vCPUs (AMD EPYC).", "Together these used 34 vCPU-minutes.", "Of these, the runs added for a study of the band edges with spin–orbit coupling (methods run: r²SCAN+SOC) used 17 vCPU-minutes.", "A calculation may also rest on runs that weren't added for it."]}}